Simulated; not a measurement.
{"property": "migration barrier, by several methods", "host": "ZnSe", "host_structure": "zinc-blende", "defect": "interstitial H", "charge": -1, "unpaired_electrons": 0, "definition": "The highest point of the lowest path that was found on which the guest can travel without end in at least one direction, counted from the defect's lowest form (a form is a relaxed local minimum), at a fixed charge and spin. As for diffusion in equilibrium, the path needn't pass through that form, though a guest that starts there has to get out of it first. The guest may take a host atom's site while that atom stays beside it (within 3.3 Å for the lowest form, unless the path has a lower one, and about 4.7 Å on the way, or 0.3 Å more in the larger cell). It leaves out the energy to form the defect, and any trapping at others. That path is r²SCAN's, for travel in all three dimensions. A rough first look in r²SCAN tried the charges +1 and −1. This one was taken as the lowest of those over part of the gap. It needn't be the stable one at a given Fermi level.", "in_every_method": "The structures are r²SCAN's, in fixed supercells on the host's r²SCAN lattice, and the other methods' values are at those. A method shares the doubts of those that it builds on. There is no zero-point, thermal or spin–orbit term, and the two functionals have no added dispersion term. The values are for supercells with no spin polarisation, and a state with opposite moments on two parts of the defect can be lower. A charged cell has a uniform background, and no correction, which would nearly cancel in a barrier.", "check_against_measurements": "Only the two functionals were set against measurements of anything like this defect. The search can miss a lower form or path, which no later method would mend, and a measured barrier can include trapping or be along a harder direction.", "methods": [{"method": "r²SCAN", "program": "dft", "how": "Plane-wave PAW DFT, on the host's r²SCAN lattice, with the supercell fixed and all atoms free. Forms were relaxed from many starts and joined by climbing-image elastic bands, in r²SCAN at 420 eV, in 64 sites with 2×2×2 k-points. The search then went on from its low forms and hops in 128 sites with one mean-value k-point. In all it took 36 relaxations and 34 bands in r²SCAN. r²SCAN's barrier is from single points on the deciding structures, at 520 eV with 2×2×2 k-points. Those runs were made earlier, and aren't among the times below.", "known_error": "It missed 10 loosely measured barriers of interstitials, most in nitrides, by 0.43 eV on average (at worst 1.15 too low).", "barrier_eV": 1.11}, {"method": "HSE06", "program": "dft", "how": "r²SCAN's value, plus the change from r²SCAN to HSE06 in self-consistent single points, in 64 sites at 520 eV with 2×2×2 k-points.", "known_error": "With its own structures it did about as well as r²SCAN on those.", "barrier_eV": 1.08}, {"method": "RPA+ on r²SCAN's orbitals", "program": "dft", "how": "r²SCAN's value, plus the change from r²SCAN to exact exchange with random-phase correlation and a local short-range correction, evaluated once on r²SCAN's orbitals. That is for the whole cell of 64 sites at 500 eV, without the cores' correlation, at the one k-point (½, ½, 0).", "known_error": "It wasn't checked on this sort of defect, and was no nearer than r²SCAN to other guests' measured barriers. Another k-point moved its change by up to 0.24 eV in a test with a small gap, and by 0.03 or less in four others.", "barrier_eV": 1.07, "each_run_with_its_scf": ["29.1 minutes on 32 vCPUs, with 25 GiB", "35.4 minutes on 32 vCPUs, with 25 GiB"]}, {"method": "RPA+ on HSE06's orbitals", "program": "dft", "how": "HSE06's value, plus the change from HSE06 to exact exchange with random-phase correlation and a local short-range correction, evaluated once on HSE06's orbitals. That is for the whole cell of 64 sites at 500 eV, without the cores' correlation, at the one k-point (½, ½, 0).", "known_error": "It wasn't checked on this sort of defect, and was no nearer than r²SCAN to other guests' measured barriers. Other k-points moved its change by up to 0.05 eV in five hops in Si and Ge.", "barrier_eV": 1.08, "each_run_with_its_scf": ["45.1 minutes on 32 vCPUs, with 32 GiB", "42.5 minutes on 32 vCPUs, with 32 GiB"]}, {"method": "CCSD(T) embedded in RPA+", "program": "dft", "how": "The value in RPA+ on HSE06's orbitals, plus the change when coupled cluster with singles, doubles and perturbative triples replaces it for 22 electrons on and around 1 H and 2 Zn, in the same cell and at the same k-point. It keeps about 8 to 11 virtual natural orbitals for each occupied one, with an MP2 correction for more. The rest of the crystal stays in RPA+.", "known_error": "It wasn't checked on this sort of defect, and was no nearer than r²SCAN to other guests' measured barriers. A larger region or more virtual orbitals moved it by up to 0.03 eV in five simple closed-shell hops.", "barrier_eV": 1.09, "each_run_with_its_scf_and_rpa": ["66.4 minutes on 32 vCPUs, with 33 GiB", "66.7 minutes on 32 vCPUs, with 32 GiB"]}], "warnings_in_those_runs": {"correlation_precision": "With these settings, the correlated method runs partly below double precision."}, "structures": {"about": "r²SCAN's places in the smaller cell, in Å, of the atoms near the change, at the minimum and then at the saddle, where like atoms are paired by nearness. The saddle needn't lie beside the minimum, so the arrows needn't show a single hop, and an atom's periodic image may be nearer to the guest than the place that is shown. A star marks CCSD(T)'s region.", "unit_cell_ang": [[5.666, 0.0, 0.0], [0.0, 5.666, 0.0], [0.0, 0.0, 5.666]], "supercell_ang": [[0.0, -11.332, 0.0], [-11.332, 0.0, 0.0], [0.0, 0.0, -11.332]], "atoms": ["H* 0.00 0.00 0.00 → 1.28 1.39 -0.68", "Zn* 0.95 1.03 1.03 → 1.28 1.40 0.92", "Zn* 0.92 -1.03 -1.03 → 1.38 -1.40 -1.36", "Se 2.93 -0.02 -0.01 → 3.01 -0.33 0.08", "Se -0.17 2.91 -0.06 → -0.44 3.12 0.08", "Zn -1.55 1.42 -1.45 → -1.52 1.50 -1.37", "Zn -1.56 -1.46 1.42 → -1.53 -1.41 1.40", "Se -0.18 0.03 -2.94 → -0.12 0.00 -2.76", "Se 2.71 2.82 -2.85 → 2.68 2.80 -2.76", "Zn 4.20 1.43 -1.46 → 4.08 1.29 -1.36", "Zn 1.30 4.27 -1.44 → 1.18 4.20 -1.37", "Se -0.18 -0.07 2.91 → -0.06 0.06 2.68", "Se -0.18 -2.95 0.04 → -0.12 -2.85 -0.02", "Se -2.97 -0.02 -0.02 → -2.97 0.00 -0.01"]}, "run_times": ["r²SCAN single point, in the DFT code, 2 runs (65 atoms): 36 to 38 s each on 16 vCPUs (AMD EPYC).", "HSE06 single point, in the DFT code, 2 runs (65 atoms): 181 to 198 s each on 16 vCPUs (AMD EPYC).", "RPA+ single point on r²SCAN's orbitals, in the DFT code, 2 runs (65 atoms): 1,749 to 2,125 s each on 32 vCPUs (AMD EPYC).", "RPA+ single point on HSE06's orbitals, in the DFT code, 2 runs (65 atoms): 2,548 to 2,711 s each on 32 vCPUs (AMD EPYC).", "CCSD(T) within RPA+ single point on HSE06's orbitals, in the DFT code, 2 runs (65 atoms): 3,984 to 4,003 s each on 32 vCPUs (AMD EPYC)."]}